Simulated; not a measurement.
{"film": "amorphous In–Ga oxide (In:Ga = 1:5)", "defect": "an oxygen vacancy", "method": "Plane-wave PAW DFT in VASP 6.6.1, with the potentials In_d, Ga_d_GW, Zn, O and H, at 450 eV, in a periodic amorphous cell of about 72 metal atoms, made self-consistent at the one k-point (¼, ¼, ¼). Each run begins with a rough one in PBEsol, which in a charged cell gives a BRMIX warning, as it starts from neutral atoms. Every run is a single point at a structure that r²SCAN relaxed in our DFT code, in a cell that a learned potential had quenched. A defect's structure is a minimum from a search about one site. It needn't be the lowest there, nor its charge the stable one. The cell has one defect for about 100 O, and a uniform background cancels any charge. Its O are matched to the perfect film's by the least movement, which also names any vacant site, and a distance from the defect is from the nearest of that site and its H. r²SCAN and LAK are meta-GGAs, and HSE06 is a screened hybrid. A shift is a core electron's binding energy, as XPS sees it, less its element's mean in the perfect cell. An initial-state shift has no hole, and is that of the depth of r²SCAN's 1s level, for the metals too. A shift with the hole comes from the cost in total energy of taking an electron from one atom's O 1s, In 3d, Ga 2p or Zn 2p shell and out of the cell, while the valence electrons relax, without spin, and the atoms and the other core electrons are held. That cost less the 1s level's depth is set against its mean over eight O, or two atoms of that metal, drawn at random from the perfect cell, and the difference is added to the initial-state shift. A defect's cell is aligned with the perfect one on the levels of the half of the atoms that lie furthest from the defect. The atoms described are any hydroxyl's O, the nearest metal to any H on metal and, where electrons are trapped, the nearby metal or pair of metals whose spheres gain most s electrons in r²SCAN. Beside an H, those must also match the metals that hold the electrons in our DFT code. If that leaves no O or no metal, the most changed one is added, which is that within 4 Å whose 1s level the defect moves most, up or down. In, Ga and Zn count as bonded to O within 2.65, 2.35 and 2.5 Å, and to H within 2.45, 2.2 and 2.25, and H to O within 1.3.", "film's_making": "The film is modelled by 8 cubic, periodic and stoichiometric cells of 180 atoms, with no surface and no hydrogen of their own. A learned potential cooled each from a melt, at 10 K/ps from 1,900 to 700 K, at no pressure. r²SCAN relaxed the cells to zero pressure, though a cube keeps a shear stress of about 1 GPa, and aged them: it put a vacancy (neutral, and +2) or a proton at each O, or a hydride beside each metal atom, relaxed, undid that and relaxed again, and kept any form that was over 0.04 eV lower with no O–O or metal–metal bond. A wider search can still find lower ones. A sputtered or ALD film isn't made so, and its structure may differ.", "known_errors": "An initial-state shift can have the wrong sign beside a defect: in our first 450 or so defects, r²SCAN's hole added 0.4 to 1.0 eV at a hydroxyl, and took 0.3 to 1.0 eV from a metal with trapped electrons, 0.2 ± 0.1 from a hydride's metal and 0.1 ± 0.2 from an O beside a vacancy. Beside a charged defect that was alone, with no free carriers, the shifts would be roughly 0.2 eV higher for each positive charge and lower for each negative one, which can be 100% of them, and that isn't added. The few drawn atoms leave the zero of the shifts with a hole unsure by about 0.04 eV, or 8% of a shift of 0.5 eV. In five defects' cells, a cutoff of 600 eV or four k-points moved r²SCAN's shifts by at most 0.01 eV, or 2% of their mean size. Between gases, such shifts were within about 5% of those of PySCF with all electrons, though each metal had only two or three gases. No larger cell was tried, and no second code has repeated a film.", "lab_check": "Against hydroxyls' measured O 1s shifts in eight crystalline hydroxides and oxyhydroxides, r²SCAN's were 14% (0.16 eV) off on average, mostly too small, which passes our bar of 25%. LAK's and HSE06's were 12% off. In amorphous InGaZnO₄, ZnGa₂O₄ and ZnAl₂O₄, seven separations of O 1s from a metal's line, less the same in that metal's own oxide, were 92% (0.23 eV) off in r²SCAN, which misses that bar, though the sources themselves scatter by 0.1 to 0.3 eV. The shifts of metal–metal bonds in GaSe and InSe had the right sign and were 33% too small, but are too few for a test. No shift at a vacancy or a hydride was checked.", "series": "XPS shifts: oxygen vacancies in amorphous In–Ga oxide (In:Ga = 1:5)", "cell": {"name": "cell 3, site 151", "atoms_with_no_defect": "In12 Ga60 O108", "side_Å": 13.06, "film's_density_g/cm³": 5.5}, "charge": "+2", "metals_about_the_vacant_site_in_the_perfect_film": "Ga3", "atoms_within_4_Å_of_the_defect_or_described_below,_by_their_numbers_in_this_cell,_xyz_in_Å": "the vacant site: 0.00 0.00 0.00; Ga 53: -0.52 -1.10 1.10; O 82: 1.19 -0.40 1.22; O 162: -0.63 -2.20 -0.29; Ga 29: 2.29 0.55 -0.05; O 138: -1.38 0.41 1.88; O 116: 1.46 2.01 -1.10; O 127: 2.41 -0.43 -1.63; Ga 33: -1.98 2.04 1.30; O 154: -2.90 1.28 -0.27; O 131: 2.14 2.00 1.31; O 151: -0.62 3.11 0.57; O 144: -0.89 1.26 -2.85; In 10: 1.27 0.81 2.95; Ga 59: 1.18 3.35 0.25; Ga 55: 0.92 1.99 -2.82; O 165: -1.40 -2.14 2.51; Ga 27: -2.42 1.93 -1.95; Ga 40: 0.26 -3.74 -0.70", "about_this_form": ["The film doesn't go back once this defect is undone, so its changes include a lasting rearrangement."], "atoms": [{"line": "O 1s of atom 165", "is": "the most changed O within 4 Å", "neighbours_(and_how_many_O_each_metal_has)": "Ga at 1.93 Å (5 O), Ga at 1.96 Å (4 O), In at 2.10 Å (6 O), In at 2.28 Å (6 O)", "from_the_defect_Å": 3.58, "in_the_perfect_film": "Ga at 1.91 Å (5 O), Ga at 2.02 Å (5 O), In at 2.05 Å (6 O), In at 2.23 Å (6 O)", "moved_from_there_Å": 0.34, "initial-state_shift_in_r²SCAN_eV": 0.39, "of_which_the_change_from_the_perfect_film_eV": 0.59, "shift_with_the_hole_eV": {"r²SCAN": 0.19, "LAK": 0.18, "HSE06": 0.21}}, {"line": "Ga 2p of atom 53", "is": "the most changed metal within 4 Å", "neighbours": "O at 1.78, 1.85, 1.91 and 1.96 Å; nearest metal In at 3.10 Å", "from_the_defect_Å": 1.64, "in_the_perfect_film": "O at 1.83, 1.83, 1.98, 2.00 and 2.02 Å; nearest metal Ga at 2.79 Å", "moved_from_there_Å": 0.45, "initial-state_shift_in_r²SCAN_eV": 0.15, "of_which_the_change_from_the_perfect_film_eV": 0.39, "shift_with_the_hole_eV": {"r²SCAN": 0.16, "LAK": 0.13, "HSE06": 0.18}}], "other_atoms_within_4_Å": {"columns": "the atom (and its neighbours), its distance from the defect in Å, its initial-state shift in r²SCAN, and the change in that from the perfect film, in eV", "rows": ["O 82 (InGa2) 1.75 0.17 0.50", "O 162 (Ga2, was Ga3) 2.31 -0.62 -0.44", "Ga 29 (5 O, was 4 O) 2.35 0.40 0.26", "O 138 (InGa2) 2.37 0.30 0.39", "O 116 (Ga3) 2.72 0.17 -0.46", "O 127 (InGa2) 2.94 -0.17 -0.42", "Ga 33 (5 O, was 4 O) 3.12 0.37 0.32", "O 154 (Ga3) 3.18 0.50 -0.32", "O 131 (InGa3, was InGa2) 3.21 0.34 0.07", "O 151 (Ga3) 3.22 0.21 -0.12", "O 144 (Ga3) 3.24 0.83 -0.11", "In 10 (5 O) 3.31 0.12 0.33", "Ga 59 (5 O) 3.56 0.08 -0.07", "Ga 55 (4 O) 3.57 0.38 -0.18", "Ga 27 (4 O) 3.66 0.32 -0.08", "Ga 40 (5 O, was 4 O) 3.82 -0.39 -0.19"]}, "initial-state_shifts_in_r²SCAN_of_the_cell's_107_O": {"mean_change_from_the_perfect_film_of_the_10_within_4_Å_eV": -0.03, "greatest_eV": {"here": 0.83, "at_the_same_sites_in_the_perfect_film": 0.94}, "number_over_+0.8_eV": {"here": 1, "at_the_same_sites_in_the_perfect_film": 2}}, "rough_addition_to_the_shifts_beside_the_defect_if_it_were_alone,_with_no_background_or_free_carriers,_as_a_point_charge_in_the_film's_calculated_static_permittivity_eV": 0.43, "mean_seconds_for_one_hole_on_16_vCPUs,_with_the_last_two_starting_from_r²SCAN's_orbitals": {"the start in PBEsol": 249, "r²SCAN": 316, "LAK": 452, "HSE06": 2330}, "run_times": ["r²SCAN ground state, with core levels and field gradients, in VASP, 2 runs (179 to 180 atoms): 642 to 818 s each on 16 vCPUs (AMD EPYC, Intel Xeon).", "single points with a core hole in r²SCAN, then LAK, then HSE06, in VASP, 2 runs (179 atoms): 3,002 to 3,694 s each on 16 vCPUs (Intel Xeon).", "LAK ground state, with core levels and field gradients, in VASP (179 atoms): 722 s on 16 vCPUs (AMD EPYC).", "HSE06 ground state, with core levels and field gradients, in VASP (179 atoms): 3,217 s on 16 vCPUs (Intel Xeon)."]}